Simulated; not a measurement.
{"formula": "Ta4MnPt5", "space_group": "P4/mmm", "property": "electric field gradients and quadrupole couplings", "method": {"name": "r²SCAN", "program": "dft", "known_error": "In our tests on 74 crystals, none a known magnet or with a U, 83 quadrupole couplings lay typically 10% from the measured ones, but small ones can be far off, and in four salts with nearly degenerate d orbitals Fe's Mössbauer splittings were mostly 1.6 to 3 times too large."}, "notes": ["Spin–orbit coupling is left out, which can move the gradients at and beside Ta and Pt. In our tests it moved some heavy elements' by next to nothing, and Bi's in Bi₂Se₃ by over half.", "The gradients are those of the magnetic state, whose order, uneven filling of the orbitals or slight distortion can give a site a gradient or an asymmetry that the structure's symmetry forbids.", "The remaining notes are on the crystal's structure and ground state.", "r²SCAN can give a metal moments that are too large, or that the real one lacks, and can choose the wrong order."], "caution": "Some of these results are doubtful; see the notes after them.", "values": {"sites": null}, "structure": {"cell": {"a": 2.813, "c": 20.041}, "sites": [["Ta", "2g", 0, 0, 0.1939], ["Ta", "2g", 0, 0, 0.3981], ["Mn", "1a", 0, 0, 0], ["Pt", "1d", 0.5, 0.5, 0.5], ["Pt", "2h", 0.5, 0.5, 0.0945], ["Pt", "2h", 0.5, 0.5, 0.2956]], "relaxed_in": "r²SCAN", "starting_structure": "a calculated one from the Alexandria database"}, "ground_state": {"method": "r²SCAN", "program": "dft", "energy_above_hull_meV_per_atom": 3, "magnetic_order": "antiferromagnetic"}, "notes_on_the_results": {"notes": ["The gradients are for atoms at rest. Vzz is the tensor's principal value of largest size, in 10²¹ V/m², and η its asymmetry. A site's number counts its element's sites in the structure's order. None is given as a value, since a gradient at Pt didn't settle.", "At Pt1, Vzz = −18.5 along c and η = 0. A coarser mesh of k-points changes it by 5%.", "The gradient at Pt2 didn't settle, since its Vzz of about +2.59 changes by 0.69 on a coarser mesh of k-points.", "At Pt3, Vzz = −18.6 along c and η = 0. A coarser mesh of k-points changes it by 7%.", "By Löwdin's projections, Pt1's d orbitals hold 8.81 electrons, and dxy + dx²−y² − (dxz + dyz)/2 − dz² is +0.04, with z along the axis of Vzz; Pt3's d orbitals hold 8.82 electrons, and dxy + dx²−y² − (dxz + dyz)/2 − dz² is +0.03, with z along the axis of Vzz. These counts move charge from anions to cations, so they compare only between sites with like neighbours, and to about 0.03 electron. A positive imbalance makes Vzz more positive, but uneven p orbitals, which aren't counted, often outweigh it.", "Vzz at other sites: Ta1 +4.17, Ta2 +6.52, Mn +0.11.", "At another element's site that isn't called unsure, a coarser mesh of k-points may change the gradient by up to a quarter, or by 0.04 × 10²¹ V/m² where it is small."]}, "run_times": {"this_property": ["r²SCAN single point with electric field gradients, 2 runs (40 atoms, spin-polarised, 800 eV cutoff): 5.7 min (121 k-points) and 12 min (169 k-points) on 16 vCPUs (AMD EPYC).", "r²SCAN single point (40 atoms, 324 k-points, spin-polarised): 3.5 min on 16 vCPUs (AMD EPYC).", "Together these used 5.7 vCPU-hours."]}}